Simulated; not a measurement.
{"formula": "Cr3Ta8O24", "space_group": "Imm2", "property": "magnetic ground state among collinear orders", "method": {"name": "r²SCAN+U (U = 1 eV on Cr)", "program": "dft", "known_error": "On oxides and halides with a U in our tests, it told rightly whether a magnet has a net moment or is an antiferromagnet in 158 of 184, missed measured ordered moments by 0.3 μB on average, and gave an order to 10 of 11 that really have none. Its competing phases and elements may have used any of our builds. Put on one zero, their energies agreed within 0.13 meV per atom in nine of ten, but about one magnetic run in fifty ended in another state."}, "notes": ["The moments are spins alone, and a site's is that within a sphere whose radius is about 0.4 of its atom's shortest bond.", "A label such as Cr1 counts that element's sites, in the structure's order.", "The values with spin–orbit coupling rest on a further run, with no atom moved and the spins started along c. All the others leave it out.", "The polarisation is averaged over about 0.1 eV."], "caution": "Some of these results are doubtful; see the notes after them.", "structure": {"cell": {"a": 6.648, "b": 6.677, "c": 18.405}, "sites": [["Cr", "2a", 0, 0, 0], ["Cr", "2a", 0, 0, 0.4908], ["Cr", "2b", 0, 0.5, 0.2436], ["Ta", "2a", 0, 0, 0.3213], ["Ta", "2a", 0, 0, 0.6592], ["Ta", "2a", 0, 0, 0.8288], ["Ta", "2b", 0, 0.5, 0.0917], ["Ta", "2b", 0, 0.5, 0.4104], ["Ta", "2b", 0, 0.5, 0.5722], ["Ta", "2b", 0, 0.5, 0.743], ["Ta", "2b", 0, 0.5, 0.9201], ["O", "4c", 0.1927, 0, 0.7438], ["O", "4c", 0.193, 0, 0.5785], ["O", "4c", 0.1977, 0, 0.9065], ["O", "4c", 0.1993, 0, 0.4088], ["O", "4c", 0.2142, 0, 0.2547], ["O", "4c", 0.2181, 0, 0.0635], ["O", "4d", 0, 0.301, 0.3283], ["O", "4d", 0, 0.3012, 0.8283], ["O", "4d", 0, 0.3014, 0.6626], ["O", "4d", 0, 0.2996, 0.4877], ["O", "4d", 0, 0.303, 0.9927], ["O", "4d", 0, 0.3105, 0.1623]], "relaxed_in": "r²SCAN+U (U = 1 eV on Cr)", "starting_structure": "a calculated one from the Materials Project"}, "values": {"magnetic_order": "ferromagnetic", "kind_of_order_is_decided_in_this_method": false, "net_moment_μB_per_formula_unit": 10.0, "magnetisation_T": 0.29, "site_moments_μB": {"Cr1": 2.29, "Cr2": 2.61, "Cr3": 2.52, "Ta2": 0.06, "Ta3": 0.03, "Ta5": 0.07, "Ta6": 0.12, "Ta7": 0.03}, "spin_polarisation_at_fermi_level_percent": 68, "whole_band_gap_of_the_insulating_spin_eV": 3.11, "with_spin_orbit": {"sizes_of_spin_moments_μB": {"Cr": {"from": 2.29, "to": 2.61}}, "net_spin_moment_μB_per_formula_unit": 9.97}, "without_it_on_the_same_k_points": {"sizes_of_spin_moments_μB": {"Cr": {"from": 2.29, "to": 2.61}}, "net_spin_moment_μB_per_formula_unit": 9.99}, "list_of_orders": [{"order": "spins opposed in none of the Cr1–Cr2 pairs at 4.71 Å, none of the Cr1–Cr3 pairs at 5.59 Å and all of the Cr2–Cr3 pairs at 5.64 Å", "energy_meV_per_magnetic_atom": -0.3}, {"order": "parallel spins", "energy_meV_per_magnetic_atom": 0}, {"order": "spins opposed in none of the Cr1–Cr2 pairs at 4.71 Å, all of the Cr1–Cr3 pairs at 5.59 Å and all of the Cr2–Cr3 pairs at 5.64 Å", "energy_meV_per_magnetic_atom": 2.0}, {"order": "spins opposed in all of the Cr1–Cr2 pairs at 4.71 Å, all of the Cr1–Cr3 pairs at 5.59 Å and all of the Cr2–Cr3 pairs at 5.64 Å", "energy_meV_per_magnetic_atom": 2.0}]}, "ground_state": {"method": "r²SCAN+U", "program": "dft", "energy_above_hull_meV_per_atom": 85}, "notes_on_the_results": {"notes": ["By their coarse meshes of k-points, the list's energies can be several meV off.", "The lowest calculated mixture of competing phases rests on the fitted energy of Cr, with which that metal's compounds are usually off by 0.1 eV for each of its atoms, and seldom by over 0.3. Alloys and other metal-rich compounds of Cr are left out in r²SCAN+U, and one of them might lower the mixture.", "The magnetic order is undecided, since the lowest states are too close to rank with confidence. One of them has opposed spins and no net moment, and the values are for another.", "No state is clearly lower than this one, of those found from 18 collinear starts. The list's distances and energies, per Cr, are from rougher runs with fewer k-points, on the structure relaxed from parallel spins. With the full k-points, and relaxed only where that promised a gain, the best other state lies 0.4 meV per Cr lower. That is so slight that parallel spins are shown by convention. The list leaves out further states, from +2.3 up.", "The electrons with a U may settle in several states, and this is the lowest that a search found in this cell.", "The ground state's Fermi level lies about 0.6 eV above a gap of about 1.0 eV, with 1 electron between them for every 35 atoms. It is a half-metal, with its gap in the minority spin. The polarisation's average reaches an edge of that gap, so the polarisation isn't a half-metal's 100% in the other spin, and the crystal may only be near one.", "The crystal comes out as a metal with its U, which suits insulators: a U favours moments, and an order of charges or orbitals that would open a gap can be missed."]}}